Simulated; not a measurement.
{"formula": "Al2SnSe4", "space_group": "Cccm", "property": "electric field gradients and quadrupole couplings", "method": {"name": "r²SCAN+rVV10", "program": "dft", "known_error": "In our tests on 74 crystals, 83 quadrupole couplings of various elements lay typically 10% from the measured ones, and within 25% four times in five, though small ones can be far off."}, "notes": ["The gradients are for atoms at rest. Vzz is the tensor's principal value of largest size. A coupling is the size of eQVzz/h, for the isotope's tabulated quadrupole moment Q (Stone, IAEA, INDC(NDS)-0833, 2021). A site's number counts its element's sites in the structure's order.", "Spin–orbit coupling is left out, which can move the gradients at and beside Sn. In our tests it moved some heavy elements' by next to nothing, and Bi's in Bi₂Se₃ by over half.", "The remaining notes are on the crystal's structure and ground state.", "The gap in r²SCAN+rVV10 is typically 20 to 30% too narrow, by our tests."], "caution": "Some of these results are doubtful; see the notes after them.", "structure": {"cell": {"a": 6.206, "b": 10.687, "c": 10.718}, "sites": [["Al", "8l", 0.0015, 0.2608, 0], ["Sn", "4a", 0, 0, 0.25], ["Se", "8k", 0.25, 0.25, 0.1713], ["Se", "8l", 0.2336, 0.9203, 0]], "relaxed_in": "r²SCAN+rVV10", "starting_structure": "a calculated one from the Alexandria database"}, "values": {"sites": {"Al": {"Vzz_1e21_V_per_m2": -0.88, "asymmetry": 0.44, "Vzz_axis": "at 28° to its shortest bond (to Se)", "isotope": "27Al", "quadrupole_coupling_size_MHz": 3.11, "highest_NQR_line_MHz": 0.9}, "Sn": {"Vzz_1e21_V_per_m2": 2.76, "asymmetry": 0.9}, "Se1": {"Vzz_1e21_V_per_m2": 6.78, "asymmetry": 0.95}, "Se2": {"Vzz_1e21_V_per_m2": 6.3, "asymmetry": 0.57}}}, "ground_state": {"method": "r²SCAN+rVV10", "program": "dft", "energy_above_hull_meV_per_atom": 27, "magnetic_order": "none"}, "notes_on_the_results": {"notes": ["By Löwdin's projections, Al's p orbital along the axis of Vzz holds 0.56 electrons, and the two across it 0.56 each on average. These counts move charge from anions to cations, so they compare only between sites with like neighbours, and to about 0.03 electron. In our tests an imbalance of under 0.2 electron followed the gradient poorly.", "Where the asymmetry is near 1, Vzz's sign and axis say little."]}, "run_times": {"this_property": ["r²SCAN+rVV10 single point with electric field gradients (14 atoms, 108 k-points): 23 s on 4 vCPUs (AMD EPYC).", "r²SCAN+rVV10 single point (14 atoms, 108 k-points): 30 s on 4 vCPUs (AMD EPYC).", "Together these used 3.5 vCPU-minutes."]}}